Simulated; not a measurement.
{"formula": "Cs3LiPu2Se6", "space_group": "C2/m", "property": "effective masses", "method": {"name": "r²SCAN+rVV10 without spin–orbit coupling or phonons, as the bare bands' conductivity masses, averaged over each edge's carriers at 300 K", "program": "The DFT code and BoltzTraP2 26.3.1"}, "notes": ["A carrier's mass is the harmonic mean over directions.", "The distance to the next band is the least at one k-point, among the states within 0.1 eV of the edge.", "A density-of-states mass is that of one band with both spins which would hold as many carriers.", "The moments are held in their order, which a real crystal may have lost at 300 K. Another order, even of nearly the same energy, can halve or double a heavy mass.", "Values are capped at 50 mₑ. A heavier mass is only rough, and the interpolation's noise can make it far too light.", "In reality an actinide's 5f bands are much changed by spin–orbit coupling and by correlation, which are left out, so the figures for any edge that is made of them are only a rough guide.", "Coordinates of k are in the reciprocal axes of the conventional cell.", "The remaining notes are on the crystal's structure and ground state.", "A partly filled 5f shell has several states in r²SCAN, and a calculation can end in one that is up to 0.1 eV per atom above the lowest, with another gap and another ranking of the magnetic orders.", "r²SCAN puts the filled 5f levels of plutonium too high and the empty ones too low, so the real gap may be much wider than r²SCAN's.", "r²SCAN+rVV10 can choose the wrong magnetic order, or give one to a crystal that really has none."], "caution": "Some of these results are doubtful; see the notes after them.", "structure": {"cell": {"a": 7.415, "b": 12.866, "c": 8.462, "beta": 106.75}, "sites": [["Cs", "2a", 0, 0, 0], ["Cs", "4g", 0, 0.3425, 0], ["Li", "2d", 0, 0.5, 0.5], ["Pu", "4h", 0, 0.1674, 0.5], ["Se", "4i", 0.2163, 0, 0.6747], ["Se", "8j", 0.2334, 0.3268, 0.6826]], "relaxed_in": "r²SCAN+rVV10", "starting_structure": "a calculated one from the Alexandria database"}, "values": {"electron_mass_mₑ": 6.7, "electron_masses_by_direction_mₑ": {"along a": 4.2, "along b": 5.0, "normal to the ab plane": "over 50"}, "electron_density_of_states_mass_mₑ": 7.9, "effective_density_of_conduction_states_at_300_K_per_cm3": 5.5e+20, "conduction_bottom_at": "zone-boundary point k = (0.5, 0.5, 0)", "distance_to_the_next_conduction_band_of_its_spin_eV": 0.02, "distance_to_the_conduction_bottom_of_the_other_spin_eV": 1.62, "hole_mass_mₑ": 7.5, "hole_masses_by_direction_mₑ": {"along b": 4.8, "along a": 6.1, "normal to the ab plane": 32}, "hole_density_of_states_mass_mₑ": 7.2, "effective_density_of_valence_states_at_300_K_per_cm3": 4.8e+20, "valence_top_at": "Γ", "distance_to_the_next_valence_band_of_its_spin_eV": 0.0, "distance_to_the_valence_top_of_the_other_spin_eV": 0.54}, "ground_state": {"method": "r²SCAN+rVV10", "program": "dft", "energy_above_hull_meV_per_atom": 61, "magnetic_order": "ferromagnetic", "kind_of_order_is_decided_in_this_method": false}, "notes_on_the_results": {"notes": ["Electrons, whose edge lies at the zone-boundary point k = (0.5, 0.5, 0): 4.17 mₑ along a, 4.97 along b and 310 normal to the ab plane, with a harmonic mean of 6.75. Their density-of-states mass, that of one band with both spins which would hold as many carriers as all their valleys do, is 7.86 mₑ. At the edge's own wavevector, the next band of its spin lies 0.18 eV higher. Among the states within 0.1 eV of the edge, that vertical distance falls to about 0.02 eV. The other spin's edge lies about 1.62 eV higher.", "HSE06 puts the conduction bottom at Γ, so the electrons' masses may differ from these.", "HSE06 puts the valence top at zone-boundary point k = (0.5, 0.5, 0), so the holes' masses may differ from these.", "The gap of these bands, 0.38 eV, is well under HSE06's, 1.20, so their edges may be other states than the real ones, or have other shapes.", "The remaining notes are on the crystal's structure and ground state.", "The ground state's moments on plutonium are the spins alone, without the orbital moments that spin–orbit coupling brings. The real moments on plutonium, and their order, may be quite different, or they may vanish.", "The magnetic order is undecided, since the states that were compared may fill their orbitals differently."], "on_the_method": {"known_error": "We have no test on magnets or on bands as narrow as its electrons' and holes', whose masses depend strongly on the functional, and whose real carriers often hop as small polarons."}}, "run_times": {"this_property": ["r²SCAN+rVV10 single point with band energies, 5 runs (12 atoms, 100 k-points, spin-polarised): from 1.7 min (bands at 55 k-points) to 3.3 min (bands at 320 k-points) on 16 vCPUs (Intel Xeon), summing to 14 min.", "BoltzTraP2, band interpolation and Boltzmann transport (12 atoms, 8 bands, 567 irreducible k-points): 6 s on 4 vCPUs (AMD EPYC).", "Together these used 3.6 vCPU-hours."]}}